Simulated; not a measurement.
{"formula": "YMg3Pd12", "space_group": "P4/mmm", "property": "plasma frequency and Fermi velocity", "method": {"name": "r²SCAN", "program": "The DFT code and BoltzTraP2 26.3.1", "known_error": "In our tests on 28 metals, its plasma frequencies missed the measured ones by 13% in the median and were mostly too high, most of all in the magnets Fe and FeSn, at 1.7 and 2.6 times the measured."}, "notes": ["BoltzTraP2 interpolated the bands from 9843 irreducible k-points. The sums over the Fermi surface are at 300 K, without spin–orbit coupling. The plasma frequency is Drude's, unscreened. All electrons are taken to have one mean free path λ, which isn't calculated. Correlations that make electrons heavier are left out."], "structure": {"cell": {"a": 4.006, "c": 15.666}, "sites": [["Y", "1a", 0, 0, 0], ["Mg", "1b", 0, 0, 0.5], ["Mg", "2g", 0, 0, 0.2566], ["Pd", "1c", 0.5, 0.5, 0], ["Pd", "1d", 0.5, 0.5, 0.5], ["Pd", "2h", 0.5, 0.5, 0.2565], ["Pd", "4i", 0, 0.5, 0.1342], ["Pd", "4i", 0, 0.5, 0.3785]], "relaxed_in": "r²SCAN", "starting_structure": "a calculated one from the Alexandria database"}, "values": {"plasma_frequency_eV": 4.25, "rms_fermi_velocity_1e5_m_per_s": 3.79, "resistivity_times_mean_free_path_1e-16_ohm_m2": 12.9, "lowest_plasma_frequency_eV": 3.58, "highest_plasma_frequency_eV": 4.55, "resistivity_times_mean_free_path_along_best_axis_1e-16_ohm_m2": 11.2, "resistivity_times_mean_free_path_along_worst_axis_1e-16_ohm_m2": 18.1}, "ground_state": {"method": "r²SCAN", "program": "dft", "energy_above_hull_meV_per_atom": 15, "magnetic_order": "none"}, "notes_on_the_results": {"notes": ["The plasma frequency is 4.55 eV in the ab plane and 3.58 along c, with a root mean square of 4.25. On their own k-mesh, these sums have 0.76 states per eV and atom at the Fermi level.", "The resistivity times λ is 11.2 × 10⁻¹⁶ Ω m² in the ab plane and 18.1 along c, with a harmonic mean of 12.9."]}, "run_times": {"this_property": ["r²SCAN single point with band energies, 35 runs (16 atoms, 196 k-points): from 11 s (bands at 90 k-points) to 81 s (bands at 615 k-points) on 16 vCPUs, summing to 23 min.", "BoltzTraP2, band interpolation and Boltzmann transport, 5 runs (16 atoms): from 6 s (12 bands, 44 irreducible k-points) to 23 s (13 bands, 1,356 irreducible k-points) on 4 vCPUs (AMD EPYC), summing to 59 s.", "BoltzTraP2, band interpolation and Boltzmann transport, 2 runs (16 atoms, 13 bands): 85 s (3,655 irreducible k-points) and 8.6 min (9,843 irreducible k-points) on 32 vCPUs (AMD EPYC).", "Together these used 12 vCPU-hours."]}}